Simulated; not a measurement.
{"formula": "NaScTe4", "space_group": "P4/nbm", "property": "refractive index and optical absorption", "method": {"name": "r²SCAN+rVV10 by independent particles, moved to HSE06's gap, without excitons, local fields, phonons or spin–orbit coupling", "program": "dft", "known_error": "In our tests on 54 crystals with direct gaps over 1.2 eV, it missed the refractive index measured below the gap by 3% on average, while Abbe numbers were about a quarter too high, and absorption near the edge was often only half the measured."}, "notes": ["Local fields, which are strong in a molecule or a molecular ion, would lower the index most along its bonds, and can halve the birefringence. If p, d or f levels of Te form a band edge, spin–orbit coupling mixes them, which can brighten a weak or forbidden transition, though not one that parity forbids."], "caution": "Some of these results are doubtful; see the notes after them.", "structure": {"origin_choice": 2, "cell": {"a": 6.64, "c": 7.82}, "sites": [["Na", "2a", 0.25, 0.25, 0], ["Sc", "2b", 0.25, 0.25, 0.5], ["Te", "8m", 0.1008, 0.8992, 0.2766]], "relaxed_in": "r²SCAN+rVV10", "starting_structure": "a calculated one from the Alexandria database"}, "values": {"refractive_index_at_long_wavelengths": 3.44, "electronic_permittivity": 12.2, "refractive_index_at_589_nm": 4.48, "refractive_index_at_589_nm_by_polarisation": {"across c": 5.29, "along c": 2.84}, "birefringence_at_long_wavelengths": 1.195, "birefringence_at_589_nm": 2.454, "abbe_number": null, "onset_of_direct_absorption_at_1_per_μm_eV": 1.59, "onset_above_band_gap_eV": 1.26, "onset_of_direct_absorption_at_10_per_μm_eV": 1.78, "direct_absorption_at_589_nm_per_μm": 21, "efficiency_of_an_ideal_solar_cell_0.5_μm_thick_by_direct_absorption_percent": 2.0}, "ground_state": {"method": "r²SCAN+rVV10", "program": "dft", "energy_above_hull_meV_per_atom": 55, "magnetic_order": "none"}, "notes_on_the_results": {"notes": ["Every transition is moved up by 0.45 eV, which makes the least direct gap 1.26 eV, as in HSE06. The band gap in HSE06 is 0.33 eV, and without phonons nothing is absorbed between the two.", "The transition across r²SCAN+rVV10's least direct gap, at Γ, is forbidden or nearly so: its Kane energy 2|p|²/m is under 0.01 eV. The first transition at that point whose mean Kane energy is 1 eV or more lies 0.47 eV higher.", "Direct absorption that is under 1 per μm, but can still matter in a thick piece, begins at the least direct gap of 1.26 eV.", "The polarisations' onsets lie close together: their spread, from where one reaches 1 per μm to where all do, is 0.04 eV.", "Up to 8 eV, the mean ε₂, smoothed by 0.1 eV, has peaks of 16 at 2.3 eV, 18 at 3.1 eV and 7.7 at 6.2 eV.", "Light of 589 nm lies above the direct gap, so the index there is the real part of a complex one, which we haven't tested and which can change fast with the wavelength. The mean index doesn't rise from 656 nm to 486, where it is 4.43 and 3.61, so it has no Abbe number.", "The mean indices, the absorption, its onsets and the efficiency are from n and k averaged over the three principal polarisations, whose permittivities are the eigenvalues of the complex tensor. The electronic permittivity is the mean of those eigenvalues in the static limit, and so needn't be the mean index squared. At 589 nm the three polarisations have indices of 2.84, 5.29 and 5.29, and coefficients 4πk/λ of 3.4, 29 and 29 per μm. Where the polarisations differ much, a real film or powder can be far from their mean, depending on its grains' size and orientation.", "Sunlight (AM1.5G) offers 68.3 mA/cm² above the band gap of 0.33 eV, of which a film 500 nm thick on a mirror, with no reflection at its front, absorbs 26.2 by direct transitions. With only the radiative loss of a perfect absorber with that gap, a film's efficiency would be 2.0%. With so indirect a gap a real film also absorbs with a phonon's help, as silicon does, and could be far more efficient.", "Spin–orbit coupling, which is left out, narrows the least direct gap by 0.05 eV, and may move the onsets by as much.", "The onsets share the error of HSE06's gap. In our tests on 27 semiconductors to which it gave under 1 eV, HSE06 missed the measured gap by 0.2 eV on average.", "The remaining notes are on the crystal's structure and ground state.", "In r²SCAN+rVV10, a gap as narrow as this crystal's is often half the real one, or less.", "Spin–orbit coupling takes the ground state's density of states at the Fermi level from 0.00 to 0.10 per eV per atom."]}, "run_times": {"this_property": ["HSE06 single point with band energies (12 atoms, 54 k-points, bands at 6 k-points): 42 s on 16 vCPUs (Intel Xeon).", "r²SCAN+rVV10 single point with independent-particle optics (12 atoms, 192 k-points, 48-point k-mesh for the optics, 156 bands, k·p interpolation between the k-points): 3.1 min on 4 vCPUs (Intel Xeon).", "r²SCAN+rVV10 single point with independent-particle optics (12 atoms, 192 k-points, 1 k-point for the optics, 30 empty bands): 73 s on 4 vCPUs (Intel Xeon).", "Together these used 29 vCPU-minutes."]}}